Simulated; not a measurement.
{"formula": "C5H16N2O11S2U", "space_group": "P-1", "property": "electric field gradients and quadrupole couplings", "method": {"name": "r²SCAN+rVV10", "program": "dft", "known_error": "In our tests on 74 crystals, 83 quadrupole couplings of various elements lay typically 10% from the measured ones, and within 25% four times in five, though small ones can be far off."}, "notes": ["The gradients are for atoms at rest. Vzz is the tensor's principal value of largest size. A coupling is the size of eQVzz/h, for the isotope's tabulated quadrupole moment Q (Stone, IAEA, INDC(NDS)-0833, 2021). A site's number counts its element's sites in the structure's order. The gradients are calculated with harder PAW data than usual, which can change the gradients at elements other than U by about a tenth.", "Spin–orbit coupling is left out, which can move the gradients at and beside U. In our tests it moved some heavy elements' by next to nothing, and Bi's in Bi₂Se₃ by over half.", "Our tests had no ²H, and no ¹⁴N in a molecule. Where water or a CH₃, NH₃ or NH₄ group turns, a measured coupling is an average, and can be far smaller.", "The remaining notes are on the crystal's structure and ground state.", "The gap in r²SCAN+rVV10 is typically 20 to 30% too narrow, by our tests.", "With spin–orbit coupling a gap in r²SCAN+rVV10 is usually too narrow, so it needn't be nearer the real one than the gap without."], "caution": "Some of these results are doubtful; see the notes after them.", "values": {"sites": {"N1": {"Vzz_1e21_V_per_m2": -1.29, "asymmetry": 0.25, "isotope": "14N", "quadrupole_coupling_size_MHz": 0.637, "highest_NQR_line_MHz": 0.518}, "N2": {"Vzz_1e21_V_per_m2": -2.36, "asymmetry": 0.76, "isotope": "14N", "quadrupole_coupling_size_MHz": 1.17, "highest_NQR_line_MHz": 1.1}, "H1": {"Vzz_1e21_V_per_m2": 2.73, "asymmetry": 0.04, "isotope": "2H", "quadrupole_coupling_size_MHz": 0.189, "highest_NQR_line_MHz": 0.143}, "H2": {"Vzz_1e21_V_per_m2": 2.99, "asymmetry": 0.13, "isotope": "2H", "quadrupole_coupling_size_MHz": 0.206, "highest_NQR_line_MHz": 0.161}, "H3": {"Vzz_1e21_V_per_m2": 2.54, "asymmetry": 0.11, "isotope": "2H", "quadrupole_coupling_size_MHz": 0.176, "highest_NQR_line_MHz": 0.136}, "H4": {"Vzz_1e21_V_per_m2": 3.19, "asymmetry": 0.12, "isotope": "2H", "quadrupole_coupling_size_MHz": 0.22, "highest_NQR_line_MHz": 0.172}, "H5": {"Vzz_1e21_V_per_m2": 2.6, "asymmetry": 0.07, "isotope": "2H", "quadrupole_coupling_size_MHz": 0.18, "highest_NQR_line_MHz": 0.138}, "H6": {"Vzz_1e21_V_per_m2": 2.64, "asymmetry": 0.08, "isotope": "2H", "quadrupole_coupling_size_MHz": 0.182, "highest_NQR_line_MHz": 0.14}, "H7": {"Vzz_1e21_V_per_m2": 2.6, "asymmetry": 0.1, "isotope": "2H", "quadrupole_coupling_size_MHz": 0.18, "highest_NQR_line_MHz": 0.139}, "H8": {"Vzz_1e21_V_per_m2": 2.62, "asymmetry": 0.08, "isotope": "2H", "quadrupole_coupling_size_MHz": 0.181, "highest_NQR_line_MHz": 0.14}, "H9": {"Vzz_1e21_V_per_m2": 2.43, "asymmetry": 0.08, "isotope": "2H", "quadrupole_coupling_size_MHz": 0.168, "highest_NQR_line_MHz": 0.129}, "H10": {"Vzz_1e21_V_per_m2": 2.41, "asymmetry": 0.08, "isotope": "2H", "quadrupole_coupling_size_MHz": 0.167, "highest_NQR_line_MHz": 0.128}, "H11": {"Vzz_1e21_V_per_m2": 2.51, "asymmetry": 0.07, "isotope": "2H", "quadrupole_coupling_size_MHz": 0.173, "highest_NQR_line_MHz": 0.133}, "H12": {"Vzz_1e21_V_per_m2": 2.53, "asymmetry": 0.07, "isotope": "2H", "quadrupole_coupling_size_MHz": 0.175, "highest_NQR_line_MHz": 0.134}, "H13": {"Vzz_1e21_V_per_m2": 2.63, "asymmetry": 0.07, "isotope": "2H", "quadrupole_coupling_size_MHz": 0.182, "highest_NQR_line_MHz": 0.14}, "H14": {"Vzz_1e21_V_per_m2": 2.53, "asymmetry": 0.06, "isotope": "2H", "quadrupole_coupling_size_MHz": 0.175, "highest_NQR_line_MHz": 0.134}, "H15": {"Vzz_1e21_V_per_m2": 2.58, "asymmetry": 0.02, "isotope": "2H", "quadrupole_coupling_size_MHz": 0.178, "highest_NQR_line_MHz": 0.135}, "H16": {"Vzz_1e21_V_per_m2": 2.56, "asymmetry": 0.01, "isotope": "2H", "quadrupole_coupling_size_MHz": 0.177, "highest_NQR_line_MHz": 0.133}, "U": {"Vzz_1e21_V_per_m2": 104, "asymmetry": 0.3, "Vzz_axis": "towards a neighbouring O"}, "C1": {"Vzz_1e21_V_per_m2": 4.68, "asymmetry": 0.03}, "C2": {"Vzz_1e21_V_per_m2": 4.05, "asymmetry": 0.27}, "C3": {"Vzz_1e21_V_per_m2": 4.11, "asymmetry": 0.28}, "C4": {"Vzz_1e21_V_per_m2": 3.99, "asymmetry": 0.43}, "C5": {"Vzz_1e21_V_per_m2": 3.96, "asymmetry": 0.45}, "O1": {"Vzz_1e21_V_per_m2": -12.0, "asymmetry": 0.76, "isotope": "17O", "quadrupole_coupling_size_MHz": 7.41, "highest_NQR_line_MHz": 2.04}, "O2": {"Vzz_1e21_V_per_m2": 13.0, "asymmetry": 0.15, "isotope": "17O", "quadrupole_coupling_size_MHz": 8.04, "highest_NQR_line_MHz": 2.4}, "O3": {"Vzz_1e21_V_per_m2": 13.2, "asymmetry": 0.04, "isotope": "17O", "quadrupole_coupling_size_MHz": 8.19, "highest_NQR_line_MHz": 2.45}, "O4": {"Vzz_1e21_V_per_m2": 13.6, "asymmetry": 0.08, "isotope": "17O", "quadrupole_coupling_size_MHz": 8.45, "highest_NQR_line_MHz": 2.53}, "O5": {"Vzz_1e21_V_per_m2": 13.5, "asymmetry": 0.06, "isotope": "17O", "quadrupole_coupling_size_MHz": 8.35, "highest_NQR_line_MHz": 2.5}, "O6": {"Vzz_1e21_V_per_m2": 12.7, "asymmetry": 0.09, "isotope": "17O", "quadrupole_coupling_size_MHz": 7.89, "highest_NQR_line_MHz": 2.36}, "O7": {"Vzz_1e21_V_per_m2": 13.6, "asymmetry": 0.08, "isotope": "17O", "quadrupole_coupling_size_MHz": 8.4, "highest_NQR_line_MHz": 2.52}, "O8": {"Vzz_1e21_V_per_m2": 0.59, "asymmetry": 0.38, "isotope": "17O", "quadrupole_coupling_size_MHz": 0.364, "highest_NQR_line_MHz": 0.106}, "O9": {"Vzz_1e21_V_per_m2": 13.6, "asymmetry": 0.12, "isotope": "17O", "quadrupole_coupling_size_MHz": 8.42, "highest_NQR_line_MHz": 2.52}, "O10": {"Vzz_1e21_V_per_m2": 0.67, "asymmetry": 0.83, "isotope": "17O", "quadrupole_coupling_size_MHz": 0.416, "highest_NQR_line_MHz": 0.113}, "O11": {"Vzz_1e21_V_per_m2": 12.9, "asymmetry": 0.09, "isotope": "17O", "quadrupole_coupling_size_MHz": 7.97, "highest_NQR_line_MHz": 2.39}, "S1": {"Vzz_1e21_V_per_m2": -2.37, "asymmetry": 0.87, "isotope": "33S", "quadrupole_coupling_size_MHz": 3.97, "highest_NQR_line_MHz": 2.22}, "S2": {"Vzz_1e21_V_per_m2": -3.06, "asymmetry": 0.64, "isotope": "33S", "quadrupole_coupling_size_MHz": 5.14, "highest_NQR_line_MHz": 2.74}}}, "structure": {"cell": {"a": 7.887, "b": 8.026, "c": 10.936, "alpha": 72.7, "beta": 82.4, "gamma": 78.57}, "sites": [["N", "2i", 0.0595, 0.2639, 0.2487], ["N", "2i", 0.4155, 0.2767, 0.2771], ["H", "2i", 0.0025, 0.6564, 0.6945], ["H", "2i", 0.0136, 0.7457, 0.2045], ["H", "2i", 0.0054, 0.8803, 0.8654], ["H", "2i", 0.019, 0.3252, 0.6442], ["H", "2i", 0.0842, 0.4827, 0.0876], ["H", "2i", 0.0884, 0.0443, 0.4113], ["H", "2i", 0.1468, 0.8778, 0.7226], ["H", "2i", 0.1589, 0.687, 0.8567], ["H", "2i", 0.2239, 0.2808, 0.0803], ["H", "2i", 0.2309, 0.0233, 0.2746], ["H", "2i", 0.2449, 0.2692, 0.441], ["H", "2i", 0.2548, 0.5234, 0.245], ["H", "2i", 0.3871, 0.0674, 0.4446], ["H", "2i", 0.3927, 0.4909, 0.1098], ["H", "2i", 0.486, 0.1961, 0.2233], ["H", "2i", 0.5068, 0.3175, 0.3165], ["U", "2i", 0.3789, 0.2516, 0.7505], ["C", "2i", 0.0727, 0.8006, 0.803], ["C", "2i", 0.1693, 0.3672, 0.1414], ["C", "2i", 0.1721, 0.1122, 0.3329], ["C", "2i", 0.3051, 0.1784, 0.3847], ["C", "2i", 0.3087, 0.4289, 0.1907], ["O", "2i", 0.0608, 0.3217, 0.726], ["O", "2i", 0.0749, 0.6865, 0.4925], ["O", "2i", 0.1381, 0.8258, 0.0765], ["O", "2i", 0.2466, 0.0815, 0.9363], ["O", "2i", 0.3176, 0.4504, 0.5515], ["O", "2i", 0.328, 0.7461, 0.5647], ["O", "2i", 0.3436, 0.6848, 0.3581], ["O", "2i", 0.3538, 0.4319, 0.8193], ["O", "2i", 0.3972, 0.9083, 0.1206], ["O", "2i", 0.3956, 0.0747, 0.6798], ["O", "2i", 0.4033, 0.7853, 0.9417], ["S", "2i", 0.2655, 0.6462, 0.4933], ["S", "2i", 0.2964, 0.8942, 0.0177]], "relaxed_in": "r²SCAN+rVV10", "starting_structure": "a measured one from the Crystallography Open Database"}, "ground_state": {"method": "r²SCAN+rVV10", "program": "dft", "energy_above_hull_meV_per_atom": 111, "magnetic_order": "none"}, "notes_on_the_results": {"notes": ["Where the asymmetry is near 1, Vzz's sign and axis say little.", "The remaining notes are on the crystal's structure and ground state.", "The ground state's band edges weren't searched for again with spin–orbit coupling, so its gap with that may be too wide."]}, "run_times": {"this_property": ["r²SCAN+rVV10 single point with electric field gradients (74 atoms, 75 k-points, 800 eV cutoff): 3.9 min on 16 vCPUs (AMD EPYC)."]}}